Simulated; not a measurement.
{"formula": "Sc3NiPt2", "space_group": "P4/mmm", "property": "Bader charges", "method": {"name": "r²SCAN, with Bader's analysis of the density", "program": "our DFT code", "known_error": "In our tests on over 100 crystals, our DFT code's and VASP's mean charges of an element differed by 0.01 e in the median, and by about 0.3 e at most, in perchlorates, where our DFT code's match a calculation with all the electrons."}, "notes": ["Sites are numbered by element in the order of the structure's list, and are given only where an element's atoms differ by 0.05 e or more.", "A Bader charge is not an oxidation state: in a salt it's usually smaller, and in an alloy it also counts how the atoms share the space.", "Our own script averages the atoms' charges, and gives any maximum of the density on a bond between two like atoms of a non-metal or metalloid to those atoms.", "Electrons between the atoms, as in an electride, count as an atom's unless the density has a maximum there.", "The values leave out spin–orbit coupling."], "caution": "The crystal's structure or ground state is in some doubt; see the notes after the results.", "structure": {"cell": {"a": 3.254, "c": 9.65}, "sites": [["Sc", "1a", 0, 0, 0], ["Sc", "2g", 0, 0, 0.3414], ["Ni", "1d", 0.5, 0.5, 0.5], ["Pt", "2h", 0.5, 0.5, 0.1703]], "relaxed_in": "r²SCAN", "starting_structure": "a calculated one from the Alexandria database"}, "values": {"mean_charges_e": {"Sc": 1.62, "Ni": -1.42, "Pt": -1.71}, "charges_of_unlike_sites_e": {"Sc1": 1.68, "Sc2": 1.59}, "mean_basin_volumes_Å3": {"Sc": 10.3, "Ni": 20.7, "Pt": 25.2}}, "ground_state": {"method": "r²SCAN", "program": "our DFT code", "energy_above_hull_meV_per_atom": 16, "magnetic_order": "none"}, "notes_on_the_results": {"notes": ["The remaining notes are on the crystal's structure and ground state.", "Another structure of this formula, one from Alexandria in space group P-3m1, lies 12 meV per atom below the crystal."]}, "run_times": {"this_property": ["Our DFT code, r²SCAN single point with Bader charges (6 atoms, 972 k-points): 18 s on 4 vCPUs (Intel Xeon)."]}}